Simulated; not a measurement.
{"formula": "Tl4HgPu3O12", "space_group": "C2/m", "property": "orbital make-up of the electronic states", "method": {"name": "r²SCAN+U (U = 1 eV on Pu), with Löwdin's projections of the states", "program": "dft", "known_error": "We haven't tested it with a U on an f shell, and without a U another choice of orbitals often changes a share by 10 to 60% of itself, and typically moves a centre by 0.1 eV, or by 0.3 for an early metal's d and 0.7 for a metal's p."}, "notes": ["The DFT code projects the states on free atoms' orbitals, made orthogonal by Löwdin's method, and our own script averages over energy, so counts and shares are approximate.", "A shell's centre is the mean energy of the middle 80% of its filled states, over all its element's atoms, and its marks are the means around their 10% and 90% points. Its count includes its share of the bonds, so a formally empty shell has one too.", "What a shell has below the lowest energy that is counted, as in the 2s bands of N, O and F, is left out, so its count can be short.", "Energies are from the valence-band top, and states are counted down to −12 eV, or −17 for Tl 6s and Hg 5d. A shell may have gaps between its marks, so its centre is a mean and needn't be a level. Weight in a distant band can pull a mark far out, and the centre too.", "The U lowers the filled states of the shell that it acts on and raises the empty ones, so these figures depend on its size.", "In reality the 5f states of Pu are much changed by spin–orbit coupling and by correlation, which are left out, so their figures are only a rough guide.", "The shares of the highest filled and the lowest empty state are means over any states that are degenerate with them. Those within 0.3 eV can differ, since a flatter band nearby can outweigh that state.", "The rest of the states lies in shells that aren't named, such as most elements' outer s, or in no orbital, as between the atoms. Most metals' empty p shells aren't projected on, so their neighbours' counts and shares take in part of that weight.", "The d shell of Pu is wide enough to take in part of the neighbours' states, so its weight in the filled states can be too high.", "These states are calculated without spin–orbit coupling, which would split Hg 5d and Tl 6p.", "The remaining notes are on the crystal's structure and ground state.", "The crystal's structure is within 0.1 Å of space group I4/m.", "r²SCAN+U can choose the wrong magnetic order, or give one to a crystal that really has none."], "caution": "The crystal's structure or ground state is in some doubt; see the notes after the results.", "values": {"filled_shells": {"Tl 6s": {"electrons_per_atom": 1.8, "centre_eV": -3.02, "lower_mark_eV": -5.5, "upper_mark_eV": -0.8}, "Tl 6p": {"electrons_per_atom": 0.5, "centre_eV": -3.15, "lower_mark_eV": -5.4, "upper_mark_eV": -1.0}, "Hg 5d": {"electrons_per_atom": 9.8, "centre_eV": -5.69, "lower_mark_eV": -6.4, "upper_mark_eV": -3.3}, "Pu 6d": {"electrons_per_atom": 1.7, "centre_eV": -4.26, "lower_mark_eV": -5.7, "upper_mark_eV": -2.4}, "Pu 5f": {"electrons_per_atom": 4.8, "centre_eV": -2.29, "lower_mark_eV": -4.0, "upper_mark_eV": -0.8}, "O 2p": {"electrons_per_atom": 4.5, "centre_eV": -2.75, "lower_mark_eV": -5.0, "upper_mark_eV": -0.8}}, "shares_within_0.3_eV_of_the_valence_band_top_percent": {"O 2p": 56, "Pu 5f": 35, "Tl 6s": 2, "Tl 6p": 2, "Hg 5d": 1, "the rest": 3}, "shares_within_0.3_eV_of_the_conduction_band_bottom_percent": {"Pu 5f": 81, "O 2p": 14, "Tl 6p": 1, "Pu 6d": 1, "the rest": 2}, "shares_of_the_highest_filled_state_percent": {"O 2p": 60, "Pu 5f": 32, "Hg 5d": 3, "Tl 6p": 2, "Tl 6s": 1, "the rest": 2}, "shares_of_the_lowest_empty_state_percent": {"Pu 5f": 92, "Tl 6p": 4, "O 2p": 3, "the rest": 1}, "other_spins_edge_below_the_valence_band_top_eV": 0.3, "other_spins_edge_above_the_conduction_band_bottom_eV": 0.74, "top_and_bottom_have_opposite_spins": false}, "structure": {"cell": {"a": 12.415, "b": 8.485, "c": 8.802, "beta": 134.84}, "sites": [["Tl", "4e", 0.25, 0.25, 0], ["Tl", "4f", 0.25, 0.25, 0.5], ["Hg", "2a", 0, 0, 0], ["Pu", "2b", 0, 0.5, 0], ["Pu", "2c", 0, 0, 0.5], ["Pu", "2d", 0, 0.5, 0.5], ["O", "4g", 0, 0.2431, 0], ["O", "4h", 0, 0.2509, 0.5], ["O", "4i", 0.0112, 0, 0.3055], ["O", "4i", 0.2654, 0, 0.7734], ["O", "4i", 0.2944, 0, 0.2854], ["O", "4i", 0.4919, 0, 0.7605]], "relaxed_in": "r²SCAN+U (U = 1 eV on Pu)", "starting_structure": "a calculated one from the Alexandria database"}, "ground_state": {"method": "r²SCAN+U", "program": "dft", "energy_above_hull_meV_per_atom": 199, "magnetic_order": "ferromagnetic", "kind_of_order_is_decided_in_this_method": false}, "notes_on_the_results": {"notes": ["The remaining notes are on the crystal's structure and ground state.", "The crystal's relaxation began in space group Im-3m with 20 atoms in the primitive cell, and didn't keep that symmetry.", "The ground state's moments on plutonium are the spins alone, without the orbital moments that spin–orbit coupling brings. The real moments on plutonium, and their order, may be quite different, or they may vanish.", "The magnetic order is undecided, since an order that lay near or below parallel spins in rougher runs has no final run on this structure.", "The electrons with a U may settle in several states, and this is the lowest that a search found in this cell. An order of f orbitals can distort a crystal far more here than it really does."]}, "run_times": {"this_property": ["r²SCAN+U single point with density of states (40 atoms, 4×4×4 k-mesh, 7×7×7 k-mesh for the density of states, spin-polarised): 15 min on 16 vCPUs (Intel Xeon)."]}}